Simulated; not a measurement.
{"reaction": "[Te(C₃H₂O₄)(OH)₅]⁻ ⇌ [TeO(C₃H₂O₄)(OH)₄]²⁻ + H⁺", "what": "Loss of a proton from Te(VI) with 1 × malonate, at a net charge of −1", "ligand": {"name": "malonate", "as_a_neutral_molecule": "C₃H₄O₄", "SMILES_without_its_movable_protons,_and_with_its_donors_numbered": "[O-:1]C(=[O:2])CC([O-:3])=[O:4]"}, "about": "An equilibrium in water at 25 °C and infinite dilution, of the sort that decides what wet etches, cleans and polishes dissolve and keep in solution. A complex here has one central atom, and is given in its lowest form found, with whatever number of bound waters that has. Ions and ligands are crossed to fill series, so many of these species would really precipitate, polymerise or react further, or form too slowly to be seen, and none of that is considered.", "series": ["Loss of a proton from M(VI) with 1 × malonate, at a net charge of −1", "Loss of a proton from Te(VI) with 1 × L, at a net charge of −1", "Loss of a proton from Te(VI) with n × malonate, at a net charge of −1", "Loss of a proton from Te(VI) with 1 × malonate, at a net charge of q"], "method": {"solvent": "There are two models of the water, both inside a continuum. The fuller one gives each solute 12 explicit outer waters, beyond any that are bound to its centre. The other has no outer waters. The continuum has no hydrogen bonds, and hydrates small or highly charged ions too weakly, so without outer waters a reaction that neutralises charge is often too favourable by many powers of ten.", "structures": "The learned potential OrbMol-v2, with a cheap continuum and corrections from DFT, searched the number of bound waters, the donors, the protons' places, the shape and the conformation. The lowest forms were then relaxed in B3LYP-D4 by PySCF, in C-PCM water with SMD's radii, with def2-SVP on H to F, def2-TZVP on heavier atoms (less the main groups' f functions), and diffuse functions on N, chalcogens and halogens. They were ranked by their free energy in ωB97M-V, the main method, less 8 kJ/mol for each bound water, which is our estimate of its gain from outer waters. The lowest was given outer waters, as were any close second and any likely form with one or two more bound waters, which may last only among outer ones. The lowest of those was then taken, by that method and the potential's vibrations, or by DFT's own where those were in doubt. It's used in every method. The model with no outer waters uses the form from which that cluster was begun, which needn't be its own lowest. Except under its clusters, a species is described below as it is with no outer waters.", "outer_waters": "The learned potential searched about 250 arrangements of the outer waters on that form, and B3LYP-D4 relaxed the whole of the likeliest cluster in which the solute keeps its protons and ligands. Its vibrations are from one-sided differences of DFT's forces, less the potential's estimate of their anharmonic error. A solute X has the chemical potential of X(H₂O)₁₂, less that of (H₂O)₁₂ at a twelfth of the liquid's concentration. One minimum so stands for the liquid's many arrangements. Bound waters may come off as it relaxes, which leaves more than 12 outer ones, and those further ones are subtracted at water's own chemical potential. The solute's conformation isn't searched again among the waters, so it may keep an inner hydrogen bond that they would really open. A free ligand, or an ion with only water's ligands, usually has the mean of two or three independent searches. Any CCSD(T) value with outer waters is ωB97M-V's, plus what CCSD(T) changes in the reaction without them, in which each proton is for this counted as H₃O⁺ less H₂O. There is none if a species has another form among the waters.", "free_energies": "All methods share the terms for nuclear motion: a rigid rotor with B3LYP-D4's unscaled harmonic vibrations, from differences of its forces, with Grimme's free-rotor entropy for modes under about 100 cm⁻¹. Small imaginary wavenumbers, which waters' nearly free turns often give, count as real. The terms include the spin's multiplicity and the symmetry number, which for a complex and its clusters is that of its donors on the nearest ideal polyhedron, halved if it's chiral and its ligand isn't. A linear complex has the whole molecule's, if that is larger. Other forms, conformers and orbital degeneracy aren't counted. Solutes are at 1 mol/L, and water is the pure liquid.", "energies": "Final energies are single points by PySCF, in the def2-TZVPD basis with density fitting, in SMD's continuum of water at 25 °C, with SMD18's radii for Br and I and at least 2 Å for each metal. Elements past Kr have def2's scalar-relativistic core potentials, and there is no other relativity, no spin–orbit coupling and no counterpoise correction. The second continuum is C-PCM, with 1.2 times the van der Waals radii (1.32 Å for H, and at least 2.4 Å for metals) and no surface tensions. The values in a vacuum are on the same structures. There most ions with two or more negative charges don't bind their last electrons, which only the basis holds in. CCSD(T) is a composite estimate of its basis limit in a vacuum, with ωB97M-V's solvation energy added: Hartree–Fock in quadruple zeta, MP2's correlation extrapolated from triple and quadruple zeta (both by PySCF), and Psi4's DLPNO-CCSD(T) less its local MP2 in triple zeta, with its normal cut-offs, but for a tight one on pairs and looser ones on triples. The bases are jun-cc-pV(n+d)Z for H, B to F and Al to Cl, cc-pwCVnZ for the d block, and aug-cc-pwCVnZ less its highest diffuse shell for the heavier p block, with core potentials from Cu on. The d block's outer cores and the heavier p block's d shells are correlated, and other cores are frozen. On 14 small reactions of ours, the local approximation was 0.014 eV (0.6% of their mean size) from canonical CCSD(T) on average, and at most 0.04 eV (3%), and bound every complex a little too weakly.", "water": "With outer waters, a water molecule's chemical potential is the step from (H₂O)₁₂ to (H₂O)₁₃, by the means of about 16 searches of each. Without them, it's that of one molecule in the continuum, at 55.34 mol/L.", "protons": "With outer waters, the proton's chemical potential is calculated, as the step from (H₂O)₁₂ to H⁺(H₂O)₁₂. Without them it isn't calculated: its hydration free energy is −1112.5 kJ/mol, which Tissandier and colleagues derived from measurements (as given by Kelly, Cramer and Truhlar, J. Phys. Chem. B 111, 408).", "properties": "Charges, spins and Wiberg's bond orders are of ωB97M-V's orbitals in SMD, in intrinsic atomic orbitals that are built on the free atoms' Hartree–Fock orbitals. The frontier levels are that calculation's too, where the lowest empty one is often a diffuse state, and the dipole is about the centre of mass.", "tests": "Of 464 species that were searched again with twice the starts, 13 came out over 14 kJ/mol lower with outer waters, which is 2.5 powers of ten in a constant, and 13 as much higher. The largest fall was 25 kJ/mol. Of 925 searches of outer waters on ions that had several, 1 ended over 25 kJ/mol above their middle one, or the lower of two. Such a stray is left out, but wouldn't be noticed in a complex with a ligand, which nearly always has only one. In 189 reactions with no outer waters, ωB97M-V/def2-QZVPPD was 2.9 kJ/mol from the main method on average (4.2% of their free energies' mean size). In 189 reactions with no outer waters, ωB97M-V by Psi4 was 0.9 kJ/mol from the main method on average (1.3% of their free energies' mean size).", "runs": "The runs below include those on rival forms, whose warnings needn't apply to the forms that are used."}, "results": [{"model": "with 12 outer waters", "equation": "[Te(C₃H₂O₄)(OH)₅]⁻ ⇌ [TeO(C₃H₂O₄)(OH)₄]²⁻ + H⁺", "known_error": "Against 183 pKa values of complexes and oxoacids that were measured, or follow from measured constants, ωB97M-V's values with 12 outer waters were 1.6 powers of ten off on average (26% of their mean size), with a mean error of −0.3. The other methods' average misses were: PBE0-D3(BJ) 2.2, r²SCAN-D4 2.6, CCSD(T) 2.1 (on 81). Between like-charged cases that differ only in the ion or the ligand, the 1548 changes were off by 55% of their measured mean size, and 90% of the 1221 of a power of ten or more had the right sign. Within one oxidation state, the 563 changes were off by 80% of their measured mean size, and 85% of the 362 of a power of ten or more had the right sign. The check of ωB97M-V, whose marks were 2 powers of ten, 50% and 85%, was missed. For the 29 with this case's charges, the mean error was +0.0, with a standard deviation of 1.6. For the 2 with this ion, the mean error was −0.5. Too few have this ligand to give an error for those.", "scatter": "Independent searches of one solute's outer waters scatter by about 6 kJ/mol, which here is a standard deviation of about 1.4 in the value.", "pKa": {"ωB97M-V": 6.1, "PBE0-D3(BJ)": 6.3, "r²SCAN-D4": 5.7, "CCSD(T)": 6.2}, "agreement": "The 4 methods agree in sign, and span 0.6, or 10% of ωB97M-V's value. They share the structures and the model of the water, whose errors aren't in that spread."}, {"model": "with no outer waters", "equation": "[Te(C₃H₂O₄)(OH)₅]⁻ ⇌ [TeO(C₃H₂O₄)(OH)₄]²⁻ + H⁺", "known_error": "Against 184 pKa values of complexes and oxoacids that were measured, or follow from measured constants, ωB97M-V's values with no outer waters were 3.7 powers of ten off on average (61% of their mean size), with a mean error of −1.6. The other methods' average misses were: PBE0-D3(BJ) 3.7, r²SCAN-D4 3.6, LC-ωPBE-D3(BJ) 3.8, CCSD(T) 4.3 (on 98). Between like-charged cases that differ only in the ion or the ligand, the 1583 changes were off by 91% of their measured mean size, and 87% of the 1256 of a power of ten or more had the right sign. Within one oxidation state, the 564 changes were off by 118% of their measured mean size, and 85% of the 363 of a power of ten or more had the right sign. The check of ωB97M-V, whose marks were 2 powers of ten, 50% and 85%, was missed. For the 29 with this case's charges, the mean error was +2.8, with a standard deviation of 2.9. For the 2 with this ion, the mean error was +1.6. Too few have this ligand to give an error for those.", "pKa": {"ωB97M-V": 7.0, "PBE0-D3(BJ)": 9.8, "r²SCAN-D4": 8.4, "LC-ωPBE-D3(BJ)": 10.0, "CCSD(T)": 8.7}, "agreement": "The 5 methods agree in sign, and span 3.0, or 43% of ωB97M-V's value. They share the structures and the model of the water, whose errors aren't in that spread.", "in_another_continuum": {"ωB97M-V in C-PCM": 8.8}}], "free_energy's_parts_kJ_per_mol": {"ωB97M-V energy in a vacuum": 1691.7, "ωB97M-V SMD solvation": -491.4, "the protons' cited hydration": -1112.5, "B3LYP-D4 nuclear motion, with spin and symmetry": -47.6, "total with no outer waters": 40.1, "ωB97M-V change to the model with outer waters": -5.1, "total with 12 outer waters": 35.0}, "species": [{"species": "[Te(C₃H₂O₄)(OH)₅]⁻", "spin": "singlet", "coordination_number": 6, "shape": "octahedral", "opposite_each_other": ["OH and OH", "OH and OH", "OH and carboxyl O of C₃H₂O₄"], "bonds_to_the_centre": [{"donor": "carboxyl O of C₃H₂O₄", "B3LYP-D4_lengths_Å": [2.078], "ωB97M-V_bond_orders": [0.43]}, {"donor": "OH", "B3LYP-D4_lengths_Å": [1.935, 1.95, 1.961, 1.962, 1.972], "ωB97M-V_bond_orders": [0.68, 0.64, 0.64, 0.62, 0.61]}], "ωB97M-V_charges_e": {"Te": 2.81, "C₃H₂O₄": -1.42, "OH, on average": -0.48}, "most_positive_proton": {"on": "O", "ωB97M-V_charge_e": 0.421, "B3LYP-D4_bond_length_Å": 0.975}, "ωB97M-V_levels_eV": {"highest filled": -9.853, "lowest empty": -0.581}, "ωB97M-V_dipole_D": 17.71, "ωB97M-V_SMD_solvation_energy_kJ_per_mol": -302.6, "CCSD_T1_diagnostic": 0.0164, "B3LYP-D4_zero_point_energy_kJ_per_mol": 320.6, "symmetry_number": 4, "searched": {"relaxations by the learned potential": 440, "constitutions ranked by DFT": 43, "forms that DFT began to relax": 10}, "other_forms": [{"form": "[TeO(C₃H₂O₄)(OH)₃]⁻", "spin": "singlet", "shape": "octahedral", "donors": {"carboxyl O of C₃H₂O₄": 2, "OH": 3, "O": 1}, "free_energy_above_it_with_no_outer_waters_kJ_per_mol": {"ωB97M-V": 9.7, "PBE0-D3(BJ)": 9.2, "r²SCAN-D4": 9.7, "LC-ωPBE-D3(BJ)": 8.3}}], "B3LYP-D4_harmonic_wavenumbers_cm⁻¹": "38 54 88 107 140 165 178 188 200 213 220 240 251 253 267 279 293 296 318 425 494 554 568 585 595 601 611 634 642 707 783 798 912 960 978 1011 1033 1046 1152 1210 1248 1261 1291 1388 1407 1588 1675 2932 3083 3152 3308 3718 3726 3734", "B3LYP-D4_atoms_Å": "Te 0.000 0.000 0.000; O -2.493 -0.255 -2.935; C -2.281 -1.229 -3.717; O -3.108 -1.689 -4.534; C -0.896 -1.928 -3.684; C 0.056 -1.184 -2.795; O -0.144 -1.424 -1.507; O 0.887 -0.383 -3.216; H -1.050 -2.951 -3.310; H -0.500 -1.977 -4.706; O -1.436 0.971 -0.861; O -1.356 -1.085 0.913; O -0.020 1.398 1.359; O 1.427 0.950 -0.951; O 1.325 -1.120 0.938; H 1.452 0.583 -1.875; H -0.929 -1.806 1.411; H 0.661 1.216 2.032; H -1.796 0.457 -1.656; H 2.220 -0.893 0.622", "its_clusters_with_outer_waters": [{"hydrogen_bonds_given_to_the_outer_waters": 3, "hydrogen_bonds_taken_from_them": 7, "ωB97M-V_charge_on_them_e": -0.15, "B3LYP-D4_bonds_to_the_centre_Å": {"carboxyl O of C₃H₂O₄": [2.074], "OH": [1.929, 1.952, 1.954, 1.957, 1.975]}, "ωB97M-V_chemical_potential_less_that_with_no_outer_waters_kJ_per_mol": -3.2}], "the_first_cluster's_B3LYP-D4_atoms_Å": "Te 0.000 0.000 0.000; O -3.004 -0.221 -2.458; C -2.983 -1.269 -3.161; O -3.994 -1.797 -3.694; C -1.635 -1.970 -3.416; C -0.512 -1.233 -2.738; O -0.509 -1.415 -1.429; O 0.270 -0.497 -3.331; H -1.709 -2.996 -3.026; H -1.461 -2.018 -4.499; O -1.497 1.083 -0.634; O -1.212 -0.973 1.181; O 0.365 1.376 1.302; O 1.210 0.931 -1.253; O 1.443 -1.219 0.514; H 1.078 0.525 -2.149; H -1.178 -1.973 1.050; H 0.745 0.994 2.155; H -2.030 0.574 -1.307; H 2.216 -0.732 0.954; O -1.813 2.534 2.689; H -2.447 1.774 2.657; H -1.098 2.247 2.085; O -5.648 0.638 1.001; H -6.054 1.467 1.296; H -5.553 0.736 0.016; O 1.265 -3.848 -0.256; H 1.894 -4.380 0.254; H 1.455 -2.914 -0.007; O -0.327 2.223 4.956; H -0.919 2.401 4.177; H 0.043 3.085 5.197; O 3.424 0.024 1.726; H 3.560 0.782 1.105; H 2.919 0.387 2.479; O -5.369 0.902 -1.680; H -5.995 0.344 -2.192; H -4.492 0.534 -1.956; O -3.842 -4.067 -5.215; H -3.891 -3.247 -4.664; H -4.762 -4.259 -5.451; O -6.584 -1.010 -3.331; H -5.645 -1.281 -3.498; H -6.902 -0.673 -4.182; O 1.346 0.577 3.619; H 0.804 1.175 4.201; H 1.068 -0.324 3.847; O -1.229 -3.598 0.847; H -0.338 -3.818 0.473; H -1.271 -4.060 1.699; O -3.345 0.266 2.484; H -4.130 0.381 1.899; H -2.672 -0.207 1.950; O 3.605 1.890 -0.274; H 3.472 2.817 -0.025; H 2.751 1.608 -0.674"}, {"species": "[TeO(C₃H₂O₄)(OH)₄]²⁻", "spin": "singlet", "coordination_number": 6, "shape": "octahedral", "opposite_each_other": ["O and carboxyl O of C₃H₂O₄", "OH and OH", "OH and OH"], "bonds_to_the_centre": [{"donor": "carboxyl O of C₃H₂O₄", "B3LYP-D4_lengths_Å": [2.152], "ωB97M-V_bond_orders": [0.36]}, {"donor": "O", "B3LYP-D4_lengths_Å": [1.846], "ωB97M-V_bond_orders": [0.94]}, {"donor": "OH", "B3LYP-D4_lengths_Å": [1.969, 1.98, 1.999, 2.006], "ωB97M-V_bond_orders": [0.61, 0.6, 0.57, 0.56]}], "ωB97M-V_charges_e": {"Te": 2.77, "C₃H₂O₄": -1.5, "O": -1.16, "OH, on average": -0.53}, "most_positive_proton": {"on": "O", "ωB97M-V_charge_e": 0.406, "B3LYP-D4_bond_length_Å": 0.975}, "ωB97M-V_levels_eV": {"highest filled": -9.704, "lowest empty": -0.193}, "ωB97M-V_dipole_D": 11.91, "ωB97M-V_SMD_solvation_energy_kJ_per_mol": -794.0, "CCSD_T1_diagnostic": 0.0172, "B3LYP-D4_zero_point_energy_kJ_per_mol": 291.0, "symmetry_number": 4, "searched": {"relaxations by the learned potential": 220, "constitutions ranked by DFT": 24, "forms that DFT began to relax": 9}, "other_forms": [{"form": "[TeO₂(C₃H₂O₄)(OH)₂]²⁻", "spin": "singlet", "shape": "octahedral", "donors": {"carboxyl O of C₃H₂O₄": 2, "O": 2, "OH": 2}, "free_energy_above_it_with_no_outer_waters_kJ_per_mol": {"ωB97M-V": 17.7, "PBE0-D3(BJ)": 17.1, "r²SCAN-D4": 19.3, "LC-ωPBE-D3(BJ)": 16.6}}], "B3LYP-D4_harmonic_wavenumbers_cm⁻¹": "29 47 88 103 129 148 168 189 209 218 222 240 258 269 270 292 300 320 425 482 511 533 559 579 590 616 661 705 734 749 800 913 967 975 994 1005 1160 1212 1228 1260 1321 1401 1410 1581 1640 3079 3146 3155 3299 3729 3742", "B3LYP-D4_atoms_Å": "Te 0.000 0.000 0.000; O 3.716 1.107 0.899; C 4.490 1.164 -0.102; O 5.564 1.807 -0.147; C 4.104 0.383 -1.383; C 2.858 -0.430 -1.159; O 1.757 0.276 -1.212; O 2.898 -1.635 -0.884; H 4.942 -0.269 -1.665; H 3.943 1.119 -2.185; O -1.545 -0.186 0.994; O 1.220 0.302 1.516; O -0.045 1.989 -0.191; O 0.388 -1.941 -0.023; O -0.805 -0.128 -1.833; H 2.130 0.590 1.213; H -0.482 2.205 -1.034; H 1.320 -2.056 -0.345; H -1.768 -0.223 -1.717", "its_clusters_with_outer_waters": [{"hydrogen_bonds_given_to_the_outer_waters": 2, "hydrogen_bonds_taken_from_them": 10, "ωB97M-V_charge_on_them_e": -0.55, "B3LYP-D4_bonds_to_the_centre_Å": {"carboxyl O of C₃H₂O₄": [2.12], "O": [1.869], "OH": [1.966, 1.977, 1.979, 1.986]}, "ωB97M-V_chemical_potential_less_that_with_no_outer_waters_kJ_per_mol": -15.4}], "the_first_cluster's_B3LYP-D4_atoms_Å": "Te 0.000 0.000 0.000; O 3.735 1.126 0.718; C 4.376 1.406 -0.327; O 5.432 2.097 -0.353; C 3.874 0.889 -1.691; C 2.700 -0.030 -1.498; O 1.572 0.597 -1.292; O 2.821 -1.260 -1.466; H 4.695 0.366 -2.198; H 3.583 1.762 -2.295; O -1.394 -0.482 1.148; O 1.369 0.114 1.425; O -0.202 1.951 0.129; O 0.495 -1.883 -0.339; O -1.043 0.012 -1.691; H 2.238 0.494 1.096; H -1.172 2.171 0.057; H 1.372 -1.897 -0.804; H -2.004 -0.081 -1.450; O -2.359 1.442 2.700; H -2.011 0.680 2.153; H -3.029 1.059 3.287; O 6.406 3.020 2.029; H 7.228 3.472 1.790; H 6.046 2.682 1.170; O -0.255 -1.819 -3.618; H -0.543 -1.184 -2.923; H -0.973 -1.812 -4.266; O -1.500 -3.804 -0.305; H -0.790 -3.155 -0.507; H -1.609 -3.681 0.663; O 6.767 2.645 -2.669; H 7.375 3.363 -2.436; H 6.278 2.450 -1.830; O 0.345 1.591 3.643; H -0.610 1.615 3.430; H 0.735 1.099 2.891; O -3.540 -0.332 -0.570; H -3.748 -1.239 -0.901; H -2.934 -0.479 0.194; O -2.899 2.480 0.169; H -3.282 1.701 -0.274; H -2.900 2.229 1.121; O 5.393 -2.374 -1.292; H 5.295 -3.140 -0.708; H 4.489 -1.996 -1.357; O -1.371 -2.855 2.335; H -1.404 -1.950 1.910; H -2.058 -2.848 3.018; O -3.784 -2.906 -1.497; H -2.968 -3.271 -1.064; H -4.515 -3.433 -1.140; O 1.315 -2.204 3.074; H 0.401 -2.512 2.903; H 1.399 -1.412 2.504"}], "run_times": ["a search by a learned potential (OrbMol-v2, with a cheap continuum), with single points and forces by B3LYP-D4 in C-PCM water in PySCF, 3 runs (22 to 23 atoms): 421 to 662 s each on 16 vCPUs (AMD EPYC).", "relaxation of the likeliest forms by B3LYP-D4 in C-PCM water, in PySCF, 3 runs (20 to 22 atoms): 251 to 741 s each on 8 vCPUs (AMD EPYC).", "a search by a learned potential (OrbMol-v2, with a cheap continuum), with single points by B3LYP-D4 in C-PCM water in PySCF (3 atoms): 18 s on 8 vCPUs (AMD EPYC).", "relaxation of the likeliest forms by B3LYP-D4 in C-PCM water, in PySCF (3 atoms): 17 s on 4 vCPUs (AMD EPYC).", "vibrations by B3LYP-D4 in C-PCM water, in PySCF (3 atoms): 5 s on 4 vCPUs (AMD EPYC).", "def2-TZVPD single points in PySCF, in four functionals in SMD water, and in ωB97M-V also in C-PCM and a vacuum, 10 runs (3 to 20 atoms): 11 to 1,215 s each on 4 vCPUs (AMD EPYC, Intel Xeon).", "vibrations by B3LYP-D4 in C-PCM water, in PySCF, 4 runs (16 to 20 atoms): 349 to 588 s each on 16 vCPUs (AMD EPYC, Intel Xeon).", "a search of outer waters by a learned potential (OrbMol-v2, with a cheap continuum), 2 runs (55 to 56 atoms): 1,200 to 1,262 s each on 32 vCPUs (AMD EPYC).", "relaxation with outer waters by B3LYP-D4 in C-PCM water, in PySCF, 2 runs (55 to 56 atoms): 1,579 to 1,853 s each on 16 vCPUs (AMD EPYC).", "vibrations with outer waters by B3LYP-D4 in C-PCM water, in PySCF, 6 runs (55 to 56 atoms): 1,719 to 2,500 s each on 32 vCPUs (AMD EPYC).", "def2-TZVPD single points in PySCF, in three functionals in SMD water, 2 runs (55 to 56 atoms): 1,143 to 2,078 s each on 32 vCPUs (AMD EPYC)."]}